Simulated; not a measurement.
{"property": "capture of carriers at a defect's level", "host": "monoclinic HfO₂", "formula": "HfO2", "space_group": "P2_1/c", "defect": "C on a site of O next to N on a site of O", "symbol": "C_O–N_O", "level": "(+1/0)", "lies_on": "site 1 of O's 2 kinds (4 Hf at a mean 2.20 Å in the crystal) and site 2 of O's 2 kinds (3 Hf at a mean 2.08 Å in the crystal)", "method": "Every value is calculated by DFT, and not measured, in our plane-wave PAW DFT code. Each is under its method's name: the screened hybrid HSE06; DD-r²SCAN, which is r²SCAN with a share of 1/ε∞ = 0.22 of unscreened exact exchange; the middle-range hybrid HISS; or plain r²SCAN, whose gap is too narrow. The cell has 144 sites, on r²SCAN's lattice, with one mean-value k-point and smooth cutoffs centred on 510 eV (HSE06 and HISS) and 540 eV (DD-r²SCAN and r²SCAN). Each charge's start came from a search of many sites, shapes and spins in r²SCAN and HSE06, on an earlier build. HSE06 relaxed those starts. To find two states that a downhill path joins, one charge's structure is then given the other charge and relaxed. Each method relaxed both states at those spins, and followed each along the line through the minima, with closed shells kept unpolarised. Lower electronic states were searched for at both minima's structures, and not at the other points. The points take a looser SCF tolerance than the default, which moved a test's energy by under 0.2 meV. Where the carrier leaves its orbital on the defect, the difference of the two curves is extended as a straight line. Levels have Kumagai and Oba's correction (Phys. Rev. B 89, 195205), and count from that method's own band edges. The ions beyond the cell are added, as a second vibration that a point charge displaces, to the relaxation energies, Huang–Rhys factors, light, barriers and cross-sections. Cross-sections follow Alkauskas, Yan and Van de Walle (Phys. Rev. B 90, 075202), on each method's anharmonic curves. All take HSE06's electron–phonon coupling with the bands within 26 meV of the edge, uncorrected for the cell's charge, and a point charge's Sommerfeld factor at HSE06's harmonic mean mass. That analysis is by our own code. There is no spin–orbit coupling, dispersion term, vibrational entropy or narrowing of the gap by vibrations.", "lab_check": {"result": "This kind missed most of the marks that were set before it was compared with measurements. Only its levels passed. The figures are HSE06's, mostly for Si, Ge and GaN, and no gate oxide or silicon nitride was checked.", "levels": "Passed in HSE06 and DD-r²SCAN, and missed in the other two. 55 of 57 were found, and missed by 0.13 eV on average (10% of the gap), and by up to 0.67. DD-r²SCAN's missed by 0.13, HISS's by 0.18 and r²SCAN's by 0.28. Differences within a host missed by 0.14 eV, which is 90% of their mean size, though those over 0.2 eV had the right sign in 93% of pairs. The only three in oxides (Ga₂O₃ and ZnO) were all about 0.4 eV too shallow (34 to 71% of their depth). HSE06's gaps of GaN and AlN are 8% too narrow, and the other hybrids' 5 to 16% too wide. Oxides' gaps may be further off.", "relaxation_energies": "Missed. 20 were too large by 0.17 eV on average (53% of the measured mean), as an offset and not a factor, and the other hybrids' were larger still. In GaN about 0.07 eV of that comes from how the measured ones are defined. Changes within a host were good to 28%, and those over 0.1 eV had the right sign in 96% of pairs. Ten phonon energies were 37% too low, largely as they leave out the ions beyond the cell.", "light": "Missed. All 16 energies were too low, by 0.45 eV on average (17%; DD-r²SCAN's missed by 12% and HISS's by 11%) and by up to 1.3 in ZnO, though changes over 0.2 eV within a host all had the right sign. Ten widths in GaN were within 11% on average, but their order was unreliable.", "cross_sections": "Missed badly. 30 of 44 got a value. The 16 that release under three times their relaxation energy were off by a median factor of 10, and by up to 10⁵. The other 14 were off by a median factor of about 6,000, and by up to 10¹⁰ or more, nearly all too low, as were all 7 at attractive centres.", "barriers": "Missed. The cross-sections' own had a value for only 11, which missed by 0.02 eV on average, or as much as their size. Of the 16 classical barriers on the curves, 8 were under 0.1 eV, and the rest were 0.12 to 2.3 eV. So a high barrier or a small cross-section here doesn't show that the real capture is slow."}, "known_error": "A random sample, of 69 levels of 25 defects, was repeated in HSE06 in a cell about twice as large, at one k-point. In gaps over 2 eV the levels moved by 0.3% of the gap on average, the relaxation energies by 1.5% of their mean and the barriers by 5% of theirs. In narrower gaps those were 1.3%, 7% and 27%, the last mostly in a few cases. Cross-sections typically moved under twofold, but at worst by over 10⁵ (in Ge). By the later, fuller set of those repeats, about one in nine distances between the minima, and one in seven Huang–Rhys factors, moved by 10% or more. Searching 26 crossings in all coordinates changed their barriers by about 20% of their mean, and lowered 5 by over 0.1 eV. In a small cell, VASP's HSE06 repeated 172 sums of the two relaxation energies to 0.3% of their mean in the wider gaps, and to 0.5% in the narrower. In one more it ended in another electronic state, and was 55% higher. A barrier that rests on an extended curve is rough. Searching 61 defects again, with three times the random moves, found a lower state at 7 of their 183 stable charges (4%).", "definitions": "Q is the mass-weighted distance along the straight line from the higher charge's minimum (x = 0) to the lower's (x = 1). A charge's relaxation energy is its energy at the other's structure above its own minimum. Its phonon energy is from the cell's curvature along Q about that minimum, and its Huang–Rhys factor counts the phonons in its relaxation. A barrier on the curves is the least classical energy at which the two states meet, with the carrier at its band's edge. Tunnelling or a crossing off the line can make a real activation energy far lower, and a repulsive centre's field adds to it. Marcus's is (released − λ)²/4λ, for the mean relaxation energy λ, where the two are within twofold. A capture is inverted if it releases more than the final charge's relaxation energy. Light's energies are vertical ones, between the level and that band's edge. They're given where they lie in the gap and both charges keep the carrier on the defect, and don't show that it glows. A width is at half height, for a Gaussian. It takes one vibration along the line for all those in the cell, and so is narrower than they would give wherever soft and stiff ones both take part. A cross-section is for direct capture by many phonons alone, into one final structure, and is the coefficient over √(3kT/m), with the density-of-states mass. It leaves out capture through excited or hydrogen-like states, other vibrations, Auger capture and light, so a real one can be far larger. The carrier is taken to be in its band, though many oxides trap holes by themselves. A host's atom between the sites, with an empty site beside it, has sometimes just swung aside by about 1 Å, with its bonds whole. A small v is a vacancy.", "notes_with_values_in_HSE06_unless_they_name_another_method": ["In this host HSE06 traps a hole with no defect, about 0.11 eV from its band's edge. So a defect binds one only by as much as its level is deeper than that.", "Some of these results are doubtful; see the notes after them."], "band_gap_eV": {"HSE06": 5.72, "DD-r²SCAN": 6.58, "HISS": 6.58, "r²SCAN": 4.59}, "level_above_valence_band_eV": {"HSE06": 3.51, "DD-r²SCAN": 3.9, "HISS": 4.11, "r²SCAN": 2.66}, "distance_between_the_minima_u½Å": {"HSE06": 3.81, "DD-r²SCAN": 3.74, "HISS": 3.74, "r²SCAN": 3.75}, "longest_move_of_an_atom_Å": {"HSE06": 0.23, "DD-r²SCAN": 0.24, "HISS": 0.23, "r²SCAN": 0.23}, "part_of_each_relaxation_energy_from_ions_beyond_the_cell_eV": 0.28, "states": [{"charge": 1, "net_spin_μB": 0, "structure_in_HSE06": "One C lies 0.39 Å from a 3-fold site of O, with 1 N at 1.32 Å, 3 Hf at 2.19 to 2.40 Å and 2 O at 2.76 to 2.79 Å. One N lies 0.85 Å from a 4-fold site of O, with 1 C at 1.32 Å, 4 Hf at 2.10 to 2.81 Å and 3 O at 2.64 to 2.69 Å. Those two atoms are 1.32 Å apart.", "relaxation_energy_eV": {"HSE06": 1.29, "DD-r²SCAN": 1.35, "HISS": 1.39, "r²SCAN": 1.22}, "phonon_energy_meV": {"HSE06": 25, "DD-r²SCAN": 26, "HISS": 27, "r²SCAN": 25}, "Huang_Rhys_factor": {"HSE06": 44.0, "DD-r²SCAN": 44.0, "HISS": 45.0, "r²SCAN": 41.0}}, {"charge": 0, "net_spin_μB": 1, "structure_in_HSE06": "One C lies 0.52 Å from a 3-fold site of O, with 1 N at 1.46 Å, 3 Hf at 2.14 to 2.31 Å and 1 O at 2.69 Å. One N lies 0.62 Å from a 4-fold site of O, with 1 C at 1.46 Å, 4 Hf at 2.09 to 2.54 Å and 3 O at 2.67 to 2.70 Å. Those two atoms are 1.46 Å apart.", "relaxation_energy_eV": {"HSE06": 1.21, "DD-r²SCAN": 1.27, "HISS": 1.31, "r²SCAN": 1.14}, "phonon_energy_meV": {"HSE06": 23, "DD-r²SCAN": 24, "HISS": 25, "r²SCAN": 23}, "Huang_Rhys_factor": {"HSE06": 43.0, "DD-r²SCAN": 44.0, "HISS": 45.0, "r²SCAN": 41.0}}], "electron_capture": {"reaction": "C_O–N_O(+1) + e⁻ → C_O–N_O(0)", "centre": "attractive", "energy_released_eV": {"HSE06": 2.21, "DD-r²SCAN": 2.68, "HISS": 2.46, "r²SCAN": 1.93}, "barrier_rests_on_an_extended_curve_in": "HSE06", "Marcus's_barrier_eV": {"HSE06": 0.18, "DD-r²SCAN": 0.36, "HISS": 0.23, "r²SCAN": 0.12}, "emitted_light_eV": {"HSE06": 1.0, "DD-r²SCAN": 1.41, "HISS": 1.15, "r²SCAN": 0.78}, "its_width_at_0_K_eV": {"HSE06": 0.49, "DD-r²SCAN": 0.5, "HISS": 0.51, "r²SCAN": 0.48}, "absorbed_light_that_frees_the_carrier_eV": {"HSE06": 3.5, "DD-r²SCAN": 4.03, "HISS": 3.86, "r²SCAN": 3.15}, "doubts_on_the_cross_section": "An attractive centre often captures much faster through its hydrogen-like states.", "direct_multiphonon_cross_section_at_300_K_cm²": {"HSE06": 3.2e-16, "DD-r²SCAN": 1.6e-18, "HISS": 7.6e-17, "r²SCAN": 2.6e-15}, "its_range_among_the_hybrids_in_decades": 2.3, "in_HSE06": {"coupling_eV_per_u½Å": 0.02, "coupling_taken_at": "C_O–N_O(0)", "Sommerfeld_factor_at_300_K": 10.0, "coefficient_at_300_K_cm³_per_s": 3e-09, "cross_section_cm²": {"150 K": 1.5e-16, "450 K": 7.3e-16}, "its_activation_energy_near_300_K_eV": 0.05}}, "hole_capture": {"reaction": "C_O–N_O(0) + h⁺ → C_O–N_O(+1)", "centre": "neutral", "energy_released_eV": {"HSE06": 3.51, "DD-r²SCAN": 3.9, "HISS": 4.11, "r²SCAN": 2.66}, "Marcus's_barrier_eV": {"HSE06": 1.02, "DD-r²SCAN": 1.28, "HISS": 1.41, "r²SCAN": 0.46}, "emitted_light_eV": {"HSE06": 2.22, "DD-r²SCAN": 2.55, "HISS": 2.72, "r²SCAN": 1.44}, "its_width_at_0_K_eV": {"HSE06": 0.51, "DD-r²SCAN": 0.52, "HISS": 0.53, "r²SCAN": 0.5}, "absorbed_light_that_frees_the_carrier_eV": {"HSE06": 4.72, "DD-r²SCAN": 5.17, "HISS": 5.42, "r²SCAN": 3.8}, "direct_multiphonon_cross_section_at_300_K_cm²": {"HSE06": 1.2e-24, "DD-r²SCAN": "under 1e-24", "HISS": "under 1e-24", "r²SCAN": 2.2e-19}, "in_HSE06": {"coupling_eV_per_u½Å": 0.019, "coupling_taken_at": "C_O–N_O(+1)", "Sommerfeld_factor_at_300_K": 1.0, "coefficient_at_300_K_cm³_per_s": 7.9e-18, "cross_section_cm²": {"150 K": "under 1e-24", "450 K": 6.5e-23}}}, "agreement_between_methods": {"the_level_lies": {"in the gap's upper half": "HSE06, DD-r²SCAN, HISS and r²SCAN"}, "the_lower_barrier_on_the_curves_is": {"the electron's": "HSE06, DD-r²SCAN, HISS and r²SCAN"}, "the_electron's_capture_is": {"inverted": "HSE06, DD-r²SCAN, HISS and r²SCAN"}, "the_hole's_capture_is": {"inverted": "HSE06, DD-r²SCAN, HISS and r²SCAN"}, "range_of_λ_among_the_hybrids_as_percent_of_its_mean": 8}, "atoms_in_HSE06": {"orbital_that_takes_the_carrier": "By Löwdin's projections at x = 0.5 and one k-point, which can make like atoms differ, it has 46% on C1 (mostly p), 18% on N1 (mostly p) and 7% on Hf3 (mostly d), and 1% on the half of the atoms that is furthest from the defect.", "bonds_and_near_distances_that_change_most_Å_from_+1_to_0": ["Hf5–N1 2.805 → 2.536", "Hf4–C1 3.218 → 2.983", "Hf4–N1 2.552 → 2.347", "C1–N1 1.319 → 1.457", "O4–Hf3 2.239 → 2.364", "Hf3–C1 2.400 → 2.311"], "columns": "atom | place at x = 0, in Å from the defect's middle | move to x = 1, in Å | moments at x = 0 and 1, in μB | Bader charges likewise", "nearest_atoms": ["C1 | -0.57 -0.18 -0.28 | 0.12 -0.08 -0.02 | 0.00 0.46 | -0.21 -0.79", "N1 | 0.57 0.18 0.28 | 0.21 0.00 0.08 | 0.00 0.15 | -1.57 -1.53", "Hf1 | -0.34 -0.98 1.77 | 0.05 0.06 0.00 | 0.00 0.04 | 2.62 2.60", "Hf2 | 0.29 1.55 -1.30 | -0.02 -0.03 0.05 | 0.00 0.05 | 2.63 2.62", "Hf3 | -2.68 -1.28 -0.59 | 0.15 0.06 0.02 | 0.00 0.07 | 2.73 2.70", "Hf4 | 2.42 -1.30 -0.67 | -0.08 0.04 0.03 | 0.00 0.05 | 2.75 2.75", "O1 | 0.87 -2.44 0.40 | 0.01 -0.06 0.00 | 0.00 0.01 | -1.41 -1.40", "O2 | 0.94 2.81 0.32 | -0.04 0.04 -0.02 | 0.00 0.00 | -1.42 -1.41", "O3 | 1.83 0.24 -2.10 | 0.00 0.01 -0.03 | 0.00 0.01 | -1.42 -1.41", "Hf5 | 2.00 1.83 2.03 | -0.06 -0.06 -0.07 | 0.00 0.02 | 2.76 2.76", "O4 | -3.79 -2.29 -2.25 | 0.01 0.00 -0.02 | 0.00 0.00 | -1.41 -1.41"]}, "curves_in_HSE06": {"columns": "x | Q in u½Å | the cell's energy in eV above its own minimum, of C_O–N_O(+1) | of C_O–N_O(0). Brackets mark a point that the curve leaves out, as one charge's electrons are changing their state there or before it, and a dash one that wasn't obtained.", "points": ["-1.43 | -5.45 | 2.622 | –", "-1.08 | -4.10 | 1.418 | (3.561)", "-0.72 | -2.76 | 0.615 | (2.666)", "-0.36 | -1.39 | 0.150 | 1.710", "0.00 | 0.00 | 0.000 | 0.927", "0.25 | 0.95 | 0.067 | 0.524", "0.50 | 1.90 | 0.261 | 0.234", "0.75 | 2.86 | 0.577 | 0.059", "1.00 | 3.81 | 1.008 | 0.000", "1.39 | 5.28 | 1.891 | 0.143", "1.79 | 6.81 | 3.082 | 0.607", "2.19 | 8.34 | 4.526 | 1.410", "2.60 | 9.91 | 6.233 | 2.613"]}, "host_crystal": {"primitive_cell_Å": ["5.1136 0.0000 -0.0068", "0.0000 5.1816 0.0000", "-0.8647 0.0000 5.2237"], "supercell_matrix": [[-1, 2, -1], [1, 2, 1], [2, -1, -1]], "nearest_image_Å": 12.4, "means_over_directions_in_r²SCAN": {"optical_permittivity": 4.55, "static_permittivity": 17.6, "mean_longitudinal_optical_phonon_meV": 83}, "masses_of_one_band_and_valley_in_HSE06": {"electron": {"density_of_states": 1.6, "harmonic_mean": 1.3}, "hole": {"density_of_states": 3.1, "harmonic_mean": 2.7}}}, "notes_on_the_results": {"notes_with_values_in_HSE06_unless_they_name_another_method": ["This C_O–N_O(+1) lies 0.26 eV above the lowest that was found at that charge, which lies on site 2 of O's 2 kinds (3 Hf at a mean 2.08 Å in the crystal) and site 2 of O's 2 kinds (3 Hf at a mean 2.08 Å in the crystal). The level between the two charges' lowest states, which needs a change of site, is at 3.77 eV from the valence band's edge.", "C_O–N_O(0) is never the lowest charge (a negative U), by at least 0.06 eV: +1 and -3 are equal at 3.71 eV from the valence band's edge, though their lowest states and its own aren't all on one kind of site."]}, "run_times": ["HSE06 relaxation and search for lower electronic states in our DFT code, 4 runs (144 atoms): 30 to 37 s each on one H100.", "HSE06 in our DFT code: both charges' relaxations, the points of both curves, and the searches for lower electronic states (144 atoms): 249 s on one H100.", "HSE06 relaxation of the perfect supercell, and band edges in the primitive cell, in our DFT code (144 atoms): 19 s on one H200.", "HSE06 electron–phonon couplings with the band edges in our DFT code (144 atoms): 163 s on one H100.", "DD-r²SCAN in our DFT code: both charges' relaxations, the points of both curves, and the searches for lower electronic states (144 atoms): 415 s on one H100.", "DD-r²SCAN relaxation of the perfect supercell, and band edges in the primitive cell, in our DFT code (144 atoms): 17 s on one H200.", "HISS in our DFT code: both charges' relaxations, the points of both curves, and the searches for lower electronic states (144 atoms): 349 s on one H100.", "HISS relaxation of the perfect supercell, and band edges in the primitive cell, in our DFT code (144 atoms): 49 s on one H200.", "r²SCAN in our DFT code: both charges' relaxations, the points of both curves, and the searches for lower electronic states (144 atoms): 1,405 s on 32 vCPUs (Intel Xeon 6975P-C).", "r²SCAN relaxation of the perfect supercell, and band edges in the primitive cell, in our DFT code (144 atoms): 20 s on 32 vCPUs (AMD EPYC)."]}